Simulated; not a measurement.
{"formula": "GdTaO4", "space_group": "I4_1/a", "property": "dielectric response", "method": {"name": "r²SCAN finite displacements for the vibrations and the Born charges, by forces and Berry phases, and HSE06 perturbation theory for the electronic permittivity, at 0 K, in its magnetic order", "program": "dft", "known_error": "In our tests of this method on magnetic insulators in which HSE06 gave a value, most of them with a U, the electronic permittivity was typically 5% from the measured one (12 crystals, whose mean errors reached 10%), and the static one typically 7% (15, many measured at room temperature, whose mean errors reached 21%)."}, "notes": ["Perturbation theory here doesn't take r²SCAN with spin, so the electronic permittivity is HSE06's, on the same structure.", "The indices and the reflectance, at normal incidence, hold well below the gap and above the vibrations, and the polarisability is by Clausius and Mossotti's relation. A single permittivity is a mean over directions, and the single index and the reflectance follow from the mean electronic permittivity. The principal indices are listed lowest first, and the birefringence is their spread.", "Tensors have x along a and y in the plane of a and b, and a Born tensor is that of the atom at its site's listed position, with a row for each direction of the field.", "The listed frequencies are harmonic, at Γ and transverse, with each degenerate set given once. Stability away from Γ wasn't calculated.", "The values leave out spin–orbit coupling.", "The remaining notes are on the crystal's structure and ground state.", "In a wide-gap oxide of Ti, V, Nb, Ta, Mo or W, the gap in r²SCAN is typically 0 to 15% below the measured edge of absorption, by our tests.", "r²SCAN can choose the wrong magnetic order, or give one to a crystal that really has none."], "structure": {"origin_choice": 2, "cell": {"a": 5.25, "c": 11.115}, "sites": [["Gd", "4a", 0, 0.25, 0.125], ["Ta", "4b", 0, 0.25, 0.625], ["O", "16f", 0.175, 0.0033, 0.7146]], "relaxed_in": "r²SCAN", "starting_structure": "a guess, made by putting other elements into another crystal's structure, and relaxing or resizing it with learned potentials"}, "values": {"static_permittivity": 17.8, "electronic_permittivity": 4.04, "ionic_permittivity": 13.8, "refractive_index": 2.01, "principal_refractive_indices": [1.983, 2.024, 2.024], "birefringence": 0.042, "reflectance_below_the_gap": 0.113, "electronic_polarisability_Å3_per_formula_unit": 9.21, "static_permittivity_tensor": [[19.7, 0, 0], [0, 19.7, 0], [0, 0, 14.1]], "electronic_permittivity_tensor": [[4.1, 0, 0], [0, 4.1, 0], [0, 0, 3.93]], "born_charges_e": [{"site": "Gd", "mean": 4.32, "tensor": [[4.43, -0.2, 0], [0.2, 4.43, 0], [0, 0, 4.12]]}, {"site": "Ta", "mean": 5.22, "tensor": [[5.34, 0.24, 0], [-0.24, 5.34, 0], [0, 0, 5.0]]}, {"site": "O", "mean": -2.39, "tensor": [[-2.24, 0.81, -0.41], [0.83, -2.64, 0.73], [-0.31, 0.76, -2.28]]}], "infrared_active_frequencies_cm-1": [117, 118, 171, 197, 340, 449, 643, 655], "permittivity_that_each_adds": [0.06, 4.66, 3.23, 2.47, 1.12, 0.41, 1.41, 0.44], "other_optical_frequencies_cm-1": [75, 115, 153, 169, 238, 271, 322, 333, 337, 424, 437, 527, 690, 705, 819, 819], "highest_polar_longitudinal_frequency_cm-1": 820}, "ground_state": {"method": "r²SCAN", "program": "dft", "energy_above_hull_meV_per_atom": 16, "magnetic_order": "antiferromagnetic"}, "notes_on_the_results": {"notes": ["Of the 13.8 that the ions add to the mean permittivity, 4.66 comes from the vibration at 118 cm⁻¹ (kinetic energy 83% O and 14% Ta), 3.23 from that at 171 cm⁻¹ (58% Gd, 25% Ta and 17% O) and 2.47 from that at 197 cm⁻¹ (78% O and 22% Gd). The polar vibrations' mean frequency, weighted by what each adds and taken over inverse squares, is 162 cm⁻¹.", "The lowest optical vibration's kinetic energy is 76% Ta and 15% O, and the highest one's 100% O.", "The structure's symmetry forbids piezoelectricity.", "For comparison, the crystal was relaxed again and calculated wholly in PBEsol. Its volume there is 2.1% smaller. That gives a mean electronic permittivity of 4.83 and a static one of 21.6, with the lowest vibration at 68 cm⁻¹. That relaxation, and any run in PBEsol with phonons or Berry phases, count in this record's times, but not in its values.", "The remaining notes are on the crystal's structure and ground state.", "The crystal lies 16 meV per atom above another structure of this formula, one from the Materials Project in space group P2/c."]}, "run_times": {"this_property": ["r²SCAN finite-difference Γ-point phonons with their ground state (12 atoms, 75 k-points, spin-polarised): 4.5 min on 16 vCPUs (AMD EPYC).", "r²SCAN single point with Berry-phase polarisation, 3 runs (12 atoms, 5×5×5 k-mesh, spin-polarised): 64 s to 1.8 min each on 4 vCPUs (AMD EPYC), summing to 4.5 min.", "r²SCAN single point with Berry-phase polarisation, 8 runs (12 atoms, 5×5×5 k-mesh, spin-polarised): 40 to 53 s each on 16 vCPUs (AMD EPYC), summing to 6.4 min.", "HSE06 single point (12 atoms, 16 k-points, spin-polarised): 23 s on 16 vCPUs (AMD EPYC).", "HSE06 DFPT permittivity and Born charges with their ground state (12 atoms, 16 k-points, spin-polarised): 3.7 min on 16 vCPUs (AMD EPYC).", "PBEsol single point, 2 runs (12 atoms, spin-polarised): 11 s (75 k-points) and 28 s (245 k-points) on 4 vCPUs (AMD EPYC).", "PBEsol relaxation (12 atoms, 75 k-points, spin-polarised, 6 steps): 14 s on 4 vCPUs (AMD EPYC).", "PBEsol single point with band energies (12 atoms, 245 k-points, bands at 82 k-points, spin-polarised): 19 s on 16 vCPUs (AMD EPYC).", "PBEsol single point with band energies (12 atoms, 245 k-points, bands at 41 k-points, spin-polarised): 37 s on 4 vCPUs (AMD EPYC).", "PBEsol DFPT Γ-point phonons, permittivity and Born charges with their ground state (12 atoms, 75 k-points, spin-polarised): 3.9 min on 16 vCPUs (AMD EPYC).", "Together these used 5.5 vCPU-hours."]}}